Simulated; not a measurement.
{"formula": "C12H12EuNaO12", "space_group": "C222_1", "property": "effective masses", "method": {"name": "r²SCAN+rVV10 without spin–orbit coupling or phonons, as the bare bands' conductivity masses, averaged over each edge's carriers at 300 K", "program": "The DFT code and BoltzTraP2 26.3.1"}, "notes": ["The layers lie in the ac plane.", "A carrier's mass is the harmonic mean over directions.", "The distance to the next band is the least at one k-point, among the states within 0.1 eV of the edge.", "A density-of-states mass is that of one band with both spins which would hold as many carriers.", "Spin–orbit coupling on its heavy atoms can change the masses markedly.", "The moments are held in their order, which a real crystal may have lost at 300 K. Another order, even of nearly the same energy, can halve or double a heavy mass.", "Values are capped at 50 mₑ. A heavier mass is only rough, and the interpolation's noise can make it far too light.", "Coordinates of k are in the reciprocal axes of the conventional cell.", "The remaining notes are on the crystal's structure and ground state.", "r²SCAN puts Eu's filled 4f levels too high, which narrows the gap of a compound of divalent Eu or closes it, and its volume can be 5% too small. It also binds trivalent Eu too weakly, by about 0.6 eV for each Eu atom beyond its usual error, in our test against measurement.", "Beside the open 4f shell of trivalent Ce, Eu or Yb, the gap in r²SCAN+rVV10 usually opens at the 4f levels, and was 4 to 8 times too narrow in our tests on five oxides.", "r²SCAN+rVV10 can choose the wrong magnetic order, or give one to a crystal that really has none."], "caution": "Some of these results are doubtful; see the notes after them.", "structure": {"cell": {"a": 6.805, "b": 30.416, "c": 7.496}, "sites": [["Na", "4b", 0, 0.1404, 0.25], ["Eu", "4b", 0, 0.6944, 0.25], ["H", "8c", 0.1203, 0.1045, 0.5978], ["H", "8c", 0.1124, 0.3478, 0.3769], ["H", "8c", 0.107, 0.1002, 0.9134], ["H", "8c", 0.2227, 0.2886, 0.23], ["H", "8c", 0.1865, 0.0494, 0.2256], ["H", "8c", 0.1866, 0.0324, 0.7763], ["C", "4b", 0, 0.4136, 0.25], ["C", "4b", 0, 0.4627, 0.25], ["C", "4b", 0, 0.554, 0.25], ["C", "4b", 0, 0.6027, 0.25], ["C", "8c", 0.0909, 0.2847, 0.3118], ["C", "8c", 0.1044, 0.2417, 0.4141], ["C", "8c", 0.1769, 0.4857, 0.2642], ["C", "8c", 0.1774, 0.4688, 0.7366], ["O", "8c", 0.012, 0.1012, 0.5151], ["O", "8c", 0.0396, 0.241, 0.5699], ["O", "8c", 0.0774, 0.3194, 0.4376], ["O", "8c", 0.1598, 0.3935, 0.281], ["O", "8c", 0.1611, 0.3764, 0.739], ["O", "8c", 0.1776, 0.2089, 0.3347]], "relaxed_in": "r²SCAN+rVV10", "starting_structure": "a measured one from the Crystallography Open Database"}, "values": {"electron_mass_mₑ": "over 50", "electron_masses_by_direction_mₑ": {"along a": "over 50", "along c": "over 50", "along b": "over 50"}, "electron_mass_within_layers_mₑ": "over 50", "electron_density_of_states_mass_mₑ": 17, "effective_density_of_conduction_states_at_300_K_per_cm3": 1.8e+21, "conduction_bottom_at": "Γ", "distance_to_the_next_conduction_band_of_its_spin_eV": 0.0, "distance_to_the_conduction_bottom_of_the_other_spin_eV": 2.67, "hole_mass_mₑ": 3.1, "hole_masses_by_direction_mₑ": {"along c": 1.1, "along a": "over 50", "along b": "over 50"}, "hole_mass_within_layers_mₑ": 2.1, "hole_density_of_states_mass_mₑ": 5.7, "effective_density_of_valence_states_at_300_K_per_cm3": 3.4e+20, "valence_top_at": "zone-boundary point k = (0, 1, 0)", "distance_to_the_next_valence_band_of_its_spin_eV": 0.16, "distance_to_the_valence_top_of_the_other_spin_eV": 0.0}, "ground_state": {"method": "r²SCAN+rVV10", "program": "dft", "energy_above_hull_meV_per_atom": 141, "magnetic_order": "ferromagnetic", "kind_of_order_is_decided_in_this_method": false}, "notes_on_the_results": {"notes": ["Electrons, whose edge lies at Γ: 240 mₑ along a, 360 along c and 5200 along b, with a harmonic mean of 420. Within the layers the mass runs from 240 mₑ along a to 360 along c, with a harmonic mean of 290. Their density-of-states mass, that of one band with both spins which would hold as many carriers as all their valleys do, is 17.3 mₑ. At the edge's own wavevector, the next band of its spin lies 0.03 eV higher. Among the states within 0.1 eV of the edge, that vertical distance falls to zero. The other spin's edge lies about 2.67 eV higher.", "The valence band comes within 0.02 eV of its top at Γ too.", "Holes, whose edge lies at the zone-boundary point k = (0, 1, 0): 1.05 mₑ along c, 140 along a and over 23000 along b, with a harmonic mean of 3.11. Within the layers the mass runs from 1.05 mₑ along c to 140 along a, with a harmonic mean of 2.07, or 2.05 with the heavier counted as 50. Their band comes within 0.02 eV of that edge at Γ, where the gap counts as direct. Their density-of-states mass, that of one band with both spins which would hold as many carriers as all their valleys do, is 5.67 mₑ. At the edge's own wavevector, the next band of its spin lies 0.27 eV lower. Among the states within 0.1 eV of the edge, that vertical distance falls to about 0.16 eV. The other spin's edge lies at about the same level.", "HSE06 puts the conduction bottom at zone-boundary point k = (0, 1, 0), so the electrons' masses may differ from these.", "The gap of these bands, 0.38 eV, is well under HSE06's, 2.29, so their edges may be other states than the real ones, or have other shapes.", "The remaining notes are on the crystal's structure and ground state.", "Its Eu has a moment of about 6 μB, which marks it as trivalent, or nearly so. The real trivalent ion has no moment in its ground state, since its orbital moment, which is left out here, cancels its spin. r²SCAN+rVV10 also puts its one empty majority-spin 4f level at or just above the Fermi level, which closes any real gap or makes it far too narrow.", "The magnetic order is undecided, since the lowest states are too close to rank with confidence."], "on_the_method": {"known_error": "We have no test on magnets or on bands as narrow as its electrons' and holes', whose masses depend strongly on the functional, and whose real carriers often hop as small polarons."}}, "run_times": {"this_property": ["r²SCAN+rVV10 single point with band energies, 8 runs (76 atoms, 48 k-points, spin-polarised): from 59 s (bands at 1 k-point) to 5.3 min (bands at 160 k-points) on 16 vCPUs (AMD EPYC), summing to 26 min.", "BoltzTraP2, band interpolation and Boltzmann transport (76 atoms, 12 bands, 212 irreducible k-points): 4 s on 4 vCPUs (Intel Xeon).", "Together these used 6.9 vCPU-hours."]}}